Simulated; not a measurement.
{"conductor": "CuAl2 (θ phase)", "boundary": "Σ5 (310)[001] symmetric tilt boundary", "disorientation_deg": 36.9, "guest": "Si in place of Al", "series": ["The resistance that guests add to the Σ5 (310)[001] symmetric tilt boundary of CuAl2 (θ phase)", "The resistance that Si adds to conductors' grain boundaries"], "method": "Landauer transmission at zero bias between two semi-infinite perfect crystals, from plane-wave PAW DFT in our DFT code, in r²SCAN, PBEsol and LAK (the meta-GGA of Lebeda, Aschebrock and Kümmel), all on one structure. The junction's potential comes from a slab of 162 atoms, with about 15 Å or more of each crystal, k-points that span 38 Å or more, a Gaussian smearing of 0.1 eV and no search for lower electronic states. Each crystal's potential comes from a bulk run of its own. The plane waves fade out smoothly around 450 eV in r²SCAN, 360 eV in PBEsol and 570 eV in LAK. The conductance per area, G, is averaged over the electrons' energies at 300 K, with the atoms at rest, and is summed over 1,420 inequivalent k-points in r²SCAN, which the program refined. With G₁ and G₂ the perfect crystals' ballistic conductances, the specific resistance is 1/G − (1/G₁ + 1/G₂)/2, a formula that takes the arriving electrons' directions to be randomised. 1 fΩ m² is 10⁻¹⁵ Ω m². Those sizes and methods are of the cell with 2.2 guests per nm². The clean boundary has the same cutoffs, in its own repeat.", "structure_found_by": "The clean boundary is flat, ordered and at 0 K. 829 trials on interatomic potentials, ranked by the learned potential PET-MAD, proposed its forms, at the crystal's own composition. r²SCAN relaxed the best in a periodic bicrystal, whose boundaries are about 13 Å apart, and this is the lowest that ended soundly, or the simplest that ties with it. It was then set between two perfect crystals at r²SCAN's lattice, which were held at the offset of that bicrystal's grains, and r²SCAN relaxed the 21 Å between them again, in a slab with about 7 Å or more of each. At 1.1 guests per nm², a learned potential proposed the guest's sites, r²SCAN relaxed 8 of them, and the lowest sound one was taken. Each denser cell starts from that site in a smaller repeat, with no new search, so it needn't be the lowest form at its coverage, and whether it would form wasn't calculated. Every cell was relaxed as a bicrystal with guests at one of its two boundaries, whose grains could part and slide, and then between perfect crystals as the clean one was. The guests are an ordered array, and not a random one. The dilute guest had no moment over 0.1 μB, so no cell has spin.", "tests": "On 15 ordered grain boundaries in 11 conductors, 25 Å of each crystal in the slab changed the resistance by at most 0.5%. Relaxing a region about 10 Å thicker around each of those boundaries changed its resistance by at most 2%. As a second code, SIESTA with TBtrans repeated 200 of our smaller ordered boundaries in PBEsol, on the same structures and by the same formula. Of those, 95 had a guest, and 183 were drawn at random. It gave no result on 2 more. Our DFT code's whole resistance differed from SIESTA's by a median 1.3%, and by at most 20%. In seven null tests, in which the guest was the host's own atom in a shaken supercell, the resistance came within 1.5% of the clean boundary's, and our margin for a real change is twice that. Without the refined run, what the guests add in the main method moved by a median 0.2% of the clean boundary's resistance, and by at most 3%, in 51 cells of 19 cases. A null test at copper's coherent twin was then 3.6% off, so without that run the margin is 7% at a boundary that reflects under a tenth.", "lab_check": "We found no usable measurement of what a known amount of an impurity adds to a boundary's resistance. On elemental metals' clean boundaries this method missed its lab check, as in earlier studies, since real polycrystals resisted up to several times as much.", "doubts": ["Some of these results are doubtful; see the notes after them."], "the_dilute_site": {"about": "In r²SCAN, PBEsol and RPBE, on r²SCAN's structures, scaled to each method's lattice, at a fixed length and at 0 K. A negative energy favours the boundary over the guest's lowest such site in the bulk. In 20 tests, twice the area moved such an energy by about 0.04 eV on average (3 to 6% of the mean size), and by 0.2 eV at most. The lab check above isn't of these energies.", "sort": "in place of Al", "distance_from_the_boundary's_plane_A": 0.0, "segregation_energy_eV": {"r²SCAN": -0.22, "PBEsol": -0.21, "RPBE": -0.19}}, "by_coverage": [{"guests_per_nm2": 1.1, "guests'_spacing_along_their_rows_and_between_those_A": [9.6, 9.5], "doubts": ["Some of these results are doubtful; see the notes after them."], "results": {"r²SCAN": {"specific_resistance_fOhm_m2": 0.537, "conductance_per_fOhm_m2": 0.6186, "perfect_crystal's_ballistic_conductance_per_fOhm_m2": 0.926, "percent_of_channels_reflected": 33.2, "program's_estimate_of_the_k_sum's_error_in_the_conductance_percent": 0.7}, "PBEsol": {"specific_resistance_fOhm_m2": 0.48, "conductance_per_fOhm_m2": 0.6552, "perfect_crystal's_ballistic_conductance_per_fOhm_m2": 0.956, "percent_of_channels_reflected": 31.5, "program's_estimate_of_the_k_sum's_error_in_the_conductance_percent": 0.6}, "LAK": {"specific_resistance_fOhm_m2": 0.559, "conductance_per_fOhm_m2": 0.6033, "perfect_crystal's_ballistic_conductance_per_fOhm_m2": 0.91, "percent_of_channels_reflected": 33.7, "program's_estimate_of_the_k_sum's_error_in_the_conductance_percent": 0.7}}, "clean_boundary's_specific_resistance_fOhm_m2": {"r²SCAN": 0.502, "PBEsol": 0.447, "LAK": 0.524}, "added_resistance_fOhm_m2": {"r²SCAN": 0.035, "PBEsol": 0.033, "LAK": 0.035}, "added_as_percent_of_the_clean": {"r²SCAN": 7, "PBEsol": 7, "LAK": 7}, "agreement": "All 3 methods with a value have it raise the resistance, by 7%.", "in_r²SCAN": {"guest's_neighbours_within_1.25_times_its_shortest_bonds_A": {"Cu": [2.45, 2.45], "Al": [2.54, 2.54, 2.83, 2.83, 2.84, 2.84, 2.94, 2.94]}, "widening_over_the_clean_boundary_A": -0.02, "grains'_slide_from_the_start_A": 0.0, "largest_change_in_a_distance_under_3.5_A_from_the_start_A": 0.02, "guest's_Bader_charge_e": -1.42}, "notes_on_the_results": {"doubts": ["In r²SCAN and PBEsol and LAK this cell or the clean one lacks the second, refined self-consistent run, so their difference is less sure."]}}, {"guests_per_nm2": 2.2, "guests'_spacing_along_their_rows_and_between_those_A": [4.8, 9.5], "doubts": ["Some of these results are doubtful; see the notes after them."], "results": {"r²SCAN": {"specific_resistance_fOhm_m2": 0.565, "conductance_per_fOhm_m2": 0.6075, "perfect_crystal's_ballistic_conductance_per_fOhm_m2": 0.925, "percent_of_channels_reflected": 34.4, "program's_estimate_of_the_k_sum's_error_in_the_conductance_percent": 0.6}, "PBEsol": {"specific_resistance_fOhm_m2": 0.511, "conductance_per_fOhm_m2": 0.6424, "perfect_crystal's_ballistic_conductance_per_fOhm_m2": 0.956, "percent_of_channels_reflected": 32.8, "program's_estimate_of_the_k_sum's_error_in_the_conductance_percent": 0.7}, "LAK": {"specific_resistance_fOhm_m2": 0.588, "conductance_per_fOhm_m2": 0.5929, "perfect_crystal's_ballistic_conductance_per_fOhm_m2": 0.91, "percent_of_channels_reflected": 34.8, "program's_estimate_of_the_k_sum's_error_in_the_conductance_percent": 0.6}}, "clean_boundary's_specific_resistance_fOhm_m2": {"r²SCAN": 0.502, "PBEsol": 0.447, "LAK": 0.524}, "added_resistance_fOhm_m2": {"r²SCAN": 0.063, "PBEsol": 0.064, "LAK": 0.064}, "added_as_percent_of_the_clean": {"r²SCAN": 13, "PBEsol": 14, "LAK": 12}, "agreement": "All 3 methods with a value have it raise the resistance, by 12% to 14%.", "in_r²SCAN": {"guest's_neighbours_within_1.25_times_its_shortest_bonds_A": {"Cu": [2.46, 2.46], "Al": [2.54, 2.54, 2.84, 2.84, 2.84, 2.84, 2.95, 2.95]}, "widening_over_the_clean_boundary_A": -0.02, "grains'_slide_from_the_start_A": 0.0, "largest_change_in_a_distance_under_3.5_A_from_the_start_A": 0.13, "guest's_Bader_charge_e": -1.38}, "notes_on_the_results": {"doubts": ["In r²SCAN and PBEsol and LAK this cell or the clean one lacks the second, refined self-consistent run, so their difference is less sure."]}}], "the_boundary": {"about": "In r²SCAN, for the clean boundary in the periodic bicrystal. A bond joins unlike atoms within 3.2 Å. An atom is disturbed if its neighbours lie, as a root mean square, over a tenth of the shortest bond from their places in either grain.", "lattice_constants_A": [6.001, 6.001, 4.8], "energy_J_m2": 0.273, "excess_volume_A3_per_A2": 0.07, "repeat's_area_A2": 45.5, "the_boundary's_plane_is": "a mirror", "disturbed_atoms_per_nm2": 22.0, "net_bonds_missing_per_nm2": 0.0, "shortest_distances_A": {"bicrystal": {"Al–Al": 2.64, "Al–Cu": 2.38, "Cu–Cu": 2.35}, "bulk": {"Al–Al": 2.7, "Al–Cu": 2.56, "Cu–Cu": 2.4}}}, "structure_at_2.2_guests_per_nm2": {"guest's_place_among_the_atoms_between_counted_from_0": 35, "repeat_in_the_plane_A": [[4.7997, 0.0, 0.0], [2.3999, 9.4891, 0.0]], "lower_crystal": {"fills_the_heights_below_A": 2.877, "vectors_A": [[4.7997, 0.0, 0.0], [-2.3999, 9.4891, 0.0], [-2.3999, 3.7956, 1.8978]], "atoms_A": [["Cu", 5.995, 8.536, 3.826], ["Cu", 8.394, 8.536, 3.826], ["Al", 4.795, 5.085, 5.984], ["Al", 7.195, 10.089, 5.464], ["Al", 4.795, 8.276, 6.069], ["Al", 7.195, 6.898, 5.38]]}, "atoms_between_A": [["Al", 4.795, 3.103, 3.486], ["Al", 4.795, 6.3, 3.556], ["Cu", 5.995, 8.541, 3.823], ["Cu", 3.594, 8.541, 3.823], ["Al", 2.395, 1.287, 4.093], ["Al", 2.395, 4.484, 4.177], ["Al", 2.395, 6.907, 5.367], ["Al", 4.795, 0.602, 5.469], ["Cu", 1.196, 2.838, 5.727], ["Cu", 3.594, 2.838, 5.727], ["Al", 4.795, 5.082, 5.967], ["Al", 4.795, 8.304, 6.067], ["Al", 2.395, 1.215, 7.306], ["Al", 2.395, 4.416, 7.326], ["Cu", 3.596, 6.656, 7.596], ["Cu", 5.993, 6.656, 7.596], ["Al", 2.395, 8.906, 7.881], ["Al", 4.795, 2.562, 7.967], ["Al", 4.795, 4.993, 9.111], ["Al", 4.795, 8.204, 9.232], ["Cu", 3.594, 0.949, 9.576], ["Cu", 1.196, 0.949, 9.576], ["Al", 2.395, 3.193, 9.734], ["Al", 2.395, 6.378, 9.801], ["Al", 2.395, 8.764, 11.072], ["Al", 4.795, 2.523, 11.181], ["Cu", 3.568, 4.766, 11.333], ["Cu", 1.222, 4.766, 11.333], ["Al", 4.795, 6.997, 11.685], ["Al", 2.395, 0.799, 11.861], ["Al", 2.395, 3.255, 13.332], ["Al", 2.395, 6.193, 13.332], ["Al", 4.795, 4.519, 13.332], ["Cu", 5.997, 8.523, 13.332], ["Cu", 3.593, 8.523, 13.332], ["Si", 4.795, 1.177, 13.332], ["Al", 2.395, 0.799, 14.803], ["Al", 4.795, 6.997, 14.978], ["Cu", 1.222, 4.766, 15.33], ["Cu", 3.568, 4.766, 15.331], ["Al", 4.795, 2.523, 15.483], ["Al", 2.395, 8.764, 15.591], ["Al", 2.395, 6.378, 16.863], ["Al", 2.395, 3.193, 16.93], ["Cu", 1.196, 0.949, 17.087], ["Cu", 3.594, 0.949, 17.087], ["Al", 4.795, 8.204, 17.431], ["Al", 4.795, 4.992, 17.553], ["Al", 4.795, 2.562, 18.697], ["Al", 2.395, 8.906, 18.782], ["Cu", 5.994, 6.656, 19.067], ["Cu", 3.597, 6.656, 19.067], ["Al", 2.395, 4.415, 19.338], ["Al", 2.395, 1.214, 19.358], ["Al", 4.795, 8.303, 20.597], ["Al", 4.795, 5.082, 20.696], ["Cu", 3.595, 2.838, 20.936], ["Cu", 1.196, 2.838, 20.936], ["Al", 4.795, 0.602, 21.194], ["Al", 2.395, 6.907, 21.296], ["Al", 2.395, 4.483, 22.487], ["Al", 2.395, 1.287, 22.571], ["Cu", 3.594, 8.541, 22.841], ["Cu", 5.996, 8.541, 22.841], ["Al", 4.795, 6.3, 23.108], ["Al", 4.795, 3.103, 23.178]], "upper_crystal": {"fills_the_heights_above_A": 23.786, "vectors_A": [[-4.7997, 0.0, 0.0], [2.3999, -9.4891, 0.0], [2.3999, -3.7956, 1.8978]], "atoms_A": [["Cu", 5.995, 6.638, 19.042], ["Cu", 3.595, 6.638, 19.042], ["Al", 7.195, 10.089, 21.199], ["Al", 4.795, 5.085, 20.679], ["Al", 7.195, 6.898, 21.284], ["Al", 4.795, 8.276, 20.595]]}}, "notes_on_the_results": {"doubts": ["Its disturbed atoms lie in separate layers, or spread over more than 9 Å, so it may include a fault beside the named boundary, and its values are those of the whole."]}, "run_times": ["r²SCAN relaxation between two leads, in our DFT code (114 atoms): 16 s on one H200.", "r²SCAN relaxation of a bicrystal and its third vector, in our DFT code, 2 runs (84 to 168 atoms): 59 to 103 s each on 32 vCPUs (AMD EPYC 9755).", "r²SCAN relaxation of a bicrystal and its third vector, in our DFT code, 2 runs (84 to 168 atoms): 10 to 11 s each on one H100.", "r²SCAN relaxation between two leads, in our DFT code, 2 runs (114 to 228 atoms): 95 to 304 s each on 32 vCPUs (AMD EPYC 9755, Intel Xeon 6975P-C).", "r²SCAN transmission in our DFT code, 2 runs (162 to 324 atoms): 82 to 423 s each on one H100.", "PBEsol transmission in our DFT code (324 atoms): 370 s on one H100.", "LAK transmission in our DFT code, 2 runs (162 to 324 atoms): 117 to 611 s each on one H100.", "PBEsol transmission in our DFT code, 2 runs (162 atoms): 914 to 4,224 s each on 32 vCPUs (AMD EPYC 9755, Intel Xeon).", "r²SCAN transmission in our DFT code (162 atoms): 2,679 s on 32 vCPUs (Intel Xeon).", "LAK transmission in our DFT code (162 atoms): 4,547 s on 32 vCPUs (AMD EPYC)."]}